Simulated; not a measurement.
{"formula": "Mg4Sb2N", "space_group": "I4/mmm", "property": "plasma frequency and Fermi velocity", "method": {"name": "r²SCAN", "program": "The DFT code and BoltzTraP2 26.3.1", "known_error": "In our tests on 28 metals, its plasma frequencies missed the measured ones by 13% in the median and were mostly too high, most of all in the magnets Fe and FeSn, at 1.7 and 2.6 times the measured."}, "notes": ["BoltzTraP2 interpolated the bands from 161 irreducible k-points. The sums over the Fermi surface are at 300 K, without spin–orbit coupling. The plasma frequency is Drude's, unscreened. All electrons are taken to have one mean free path λ, which isn't calculated. Correlations that make electrons heavier are left out."], "values": {"plasma_frequency_eV": 3.07, "rms_fermi_velocity_1e5_m_per_s": 4.1, "resistivity_times_mean_free_path_1e-16_ohm_m2": 23.2, "lowest_plasma_frequency_eV": 2.73, "highest_plasma_frequency_eV": 3.22, "resistivity_times_mean_free_path_along_best_axis_1e-16_ohm_m2": 20.8, "resistivity_times_mean_free_path_along_worst_axis_1e-16_ohm_m2": 29.9}, "structure": {"cell": {"a": 4.308, "c": 14.584}, "sites": [["Mg", "4c", 0, 0.5, 0], ["Mg", "4e", 0, 0, 0.1476], ["Sb", "4e", 0, 0, 0.3476], ["N", "2a", 0, 0, 0]], "relaxed_in": "r²SCAN", "starting_structure": "a calculated one from the Alexandria database"}, "ground_state": {"method": "r²SCAN", "program": "dft", "energy_above_hull_meV_per_atom": 80, "magnetic_order": "none"}, "notes_on_the_results": {"notes": ["The plasma frequency is 3.22 eV in the ab plane and 2.73 along c, with a root mean square of 3.07. On their own k-mesh, these sums have 0.41 states per eV and atom at the Fermi level.", "The resistivity times λ is 20.8 × 10⁻¹⁶ Ω m² in the ab plane and 29.9 along c, with a harmonic mean of 23.2."]}, "run_times": {"this_property": ["r²SCAN single point with band energies, 2 runs (7 atoms, 400 k-points): 11 s (bands at 60 k-points) and 17 s (bands at 161 k-points) on 4 vCPUs (AMD EPYC).", "r²SCAN single point with band energies (7 atoms, 400 k-points, bands at 320 k-points): 6 s on 16 vCPUs (AMD EPYC).", "BoltzTraP2, band interpolation and Boltzmann transport, 2 runs (7 atoms, 4 bands): 4 s (60 irreducible k-points) and 5 s (161 irreducible k-points) on 4 vCPUs (Intel Xeon).", "Together these used 4.1 vCPU-minutes."]}}